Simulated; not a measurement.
{"formula": "MgAl2O4", "space_group": "R3m", "property": "Bader charges", "method": {"name": "r²SCAN, with Bader's analysis of the density", "program": "our DFT code", "known_error": "In our tests on over 100 crystals, our DFT code's and VASP's mean charges of an element differed by 0.01 e in the median, and by about 0.3 e at most, in perchlorates, where our DFT code's match a calculation with all the electrons."}, "notes": ["A Bader charge is not an oxidation state: in a salt it's usually smaller, and in an alloy it also counts how the atoms share the space.", "Our own script averages the atoms' charges, and gives any maximum of the density on a bond between two like atoms of a non-metal or metalloid to those atoms.", "The remaining notes are on the crystal's structure and ground state.", "The gap in r²SCAN is typically 20 to 30% too narrow, by our tests."], "structure": {"cell": {"a": 5.714, "c": 56.018}, "sites": [["Mg", "3a", 0, 0, 0], ["Mg", "3a", 0, 0, 0.0605], ["Mg", "3a", 0, 0, 0.2493], ["Mg", "3a", 0, 0, 0.3112], ["Mg", "3a", 0, 0, 0.4044], ["Mg", "3a", 0, 0, 0.4989], ["Mg", "3a", 0, 0, 0.5618], ["Mg", "3a", 0, 0, 0.8117], ["Al", "3a", 0, 0, 0.1558], ["Al", "3a", 0, 0, 0.6554], ["Al", "3a", 0, 0, 0.7496], ["Al", "3a", 0, 0, 0.9056], ["Al", "9b", 0.1645, 0.8355, 0.1139], ["Al", "9b", 0.164, 0.836, 0.3634], ["Al", "9b", 0.1664, 0.8336, 0.8639], ["Al", "9b", 0.1666, 0.8334, 0.6139], ["O", "3a", 0, 0, 0.0961], ["O", "3a", 0, 0, 0.2145], ["O", "3a", 0, 0, 0.3453], ["O", "3a", 0, 0, 0.4635], ["O", "3a", 0, 0, 0.5962], ["O", "3a", 0, 0, 0.7174], ["O", "3a", 0, 0, 0.8463], ["O", "3a", 0, 0, 0.9648], ["O", "9b", 0.146, 0.854, 0.6774], ["O", "9b", 0.1484, 0.8516, 0.9274], ["O", "9b", 0.149, 0.851, 0.1774], ["O", "9b", 0.1631, 0.8369, 0.4282], ["O", "9b", 0.1795, 0.8205, 0.0481], ["O", "9b", 0.1849, 0.8151, 0.2999], ["O", "9b", 0.1848, 0.8152, 0.5501], ["O", "9b", 0.1857, 0.8143, 0.8004]], "relaxed_in": "r²SCAN", "starting_structure": "a calculated one from the Materials Project"}, "values": {"mean_charges_e": {"Mg": 1.74, "Al": 2.58, "O": -1.73}, "mean_basin_volumes_Å3": {"Mg": 4.9, "Al": 3.2, "O": 13.7}}, "ground_state": {"method": "r²SCAN", "program": "our DFT code", "energy_above_hull_meV_per_atom": 7, "magnetic_order": "none"}, "notes_on_the_results": {"notes": ["The remaining notes are on the crystal's structure and ground state.", "The crystal lies 7 meV per atom above another structure of this formula, a measured one (COD 9005807) in space group Fd-3m."]}, "run_times": {"this_property": ["Our DFT code, r²SCAN single point with Bader charges (56 atoms, 100 k-points): 25 s on 16 vCPUs (AMD EPYC)."]}}